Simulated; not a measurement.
{"formula": "Ti6Ni5Ru", "space_group": "C2/m", "property": "Mössbauer parameters", "of": {"nucleus": "99Ru"}, "method": {"name": "r²SCAN", "program": "dft", "known_error": "In our tests its isomer shifts missed 11 measured ones by 0.06 mm/s on average, of a range of 1.9."}, "notes": ["The parameters are for atoms at rest. Velocities are for the γ ray of 89.4 keV. The coupling is eQVzz, for the excited level's tabulated quadrupole moment Q of +231 mb (Stone, IAEA, INDC(NDS)-0833, 2021).", "The hyperfine field rests on the calculated magnetic order, leaves out its orbital and dipolar parts, which can be as large, and isn't given as a value. In our tests on two oxides, with parallel spins, it was 0.9 and 2.9 times the measured one.", "The isomer shift is against Ru metal, from the density at the nucleus by a straight line that is fitted to the measured shifts of 11 sites. Four of those are complex ions, which we calculated in salts of our own choice. We haven't compared this nucleus's calculated couplings with measured ones.", "The gradients are those of the magnetic state, whose order, uneven filling of the orbitals or slight distortion can give a site a gradient or an asymmetry that the structure's symmetry forbids.", "The remaining notes are on the crystal's structure and ground state.", "r²SCAN can give a metal moments that are too large, or that the real one lacks, and can choose the wrong order."], "caution": "The crystal's structure or ground state is in some doubt; see the notes after the results.", "values": {"sites": {"Ru": {"isomer_shift_mm_per_s": 0.2, "quadrupole_coupling_mm_per_s": -0.31, "Vzz_1e21_V_per_m2": -4.05, "asymmetry": 0.12, "Vzz_axis": "towards a neighbouring Ni", "contact_hyperfine_field_T": null}}}, "structure": {"cell": {"a": 13.144, "b": 5.949, "c": 4.31, "beta": 104.95}, "sites": [["Ti", "4g", 0, 0.2471, 0], ["Ti", "8j", 0.1732, 0.2497, 0.6445], ["Ni", "2c", 0, 0, 0.5], ["Ni", "4i", 0.1576, 0, 0.0975], ["Ni", "4i", 0.3424, 0, 0.8884], ["Ru", "2d", 0, 0.5, 0.5]], "relaxed_in": "r²SCAN", "starting_structure": "a calculated one from the Alexandria database"}, "ground_state": {"method": "r²SCAN", "program": "dft", "energy_above_hull_meV_per_atom": 53, "magnetic_order": "antiferromagnetic"}, "notes_on_the_results": {"notes": ["At Ru the calculation gives a contact hyperfine field of size 17.2 T.", "By Löwdin's projections, Ru's d orbitals hold 7.49 electrons, and dxy + dx²−y² − (dxz + dyz)/2 − dz² is 0.00, with z along the axis of Vzz. These counts move charge from anions to cations, so they compare only between sites with like neighbours, and to about 0.03 electron. A positive imbalance makes Vzz more positive, but uneven p orbitals, which aren't counted, often outweigh it.", "The remaining notes are on the crystal's structure and ground state.", "The crystal's relaxation began in space group Immm with 12 atoms in the primitive cell, and didn't keep that symmetry.", "Against the structure on which the magnetic orders were first compared, the lowest one's relaxation strains the crystal by up to 8.0% and shifts atoms by up to 0.35 Å."]}, "run_times": {"this_property": ["r²SCAN single point with electric field gradients, 2 runs (24 atoms, spin-polarised): 73 s (288 k-points) and 2.5 min (576 k-points) on 16 vCPUs (AMD EPYC).", "r²SCAN single point (24 atoms, 288 k-points, spin-polarised): 2.4 min on 16 vCPUs (Intel Xeon).", "Together these used 98 vCPU-minutes."]}}